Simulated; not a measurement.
{"formula": "Ca3Al2O6", "space_group": "I4/mmm", "property": "point defect", "of": {"defect": "Ho on Ca's site", "site": ["Ca", "2a", 0, 0, 0]}, "method": {"name": "HSE06 supercell at one k-point, with the atoms held where r²SCAN left them after a search in PBEsol, and corrected for its size, with the 4f electrons of Ho held in the core, as many as Ho³⁺ has", "program": "VASP 6.6.1, with our DFT code for the band gap and the permittivities, and pydefect 0.10.1 for the correction", "known_error": "This sort of defect wasn't checked systematically, but donors' levels deeper than 0.1 eV were 0.3 eV from measured ones on average, and anion vacancies' 0.5 eV; any level at which the 4f shell of Ho gains or loses an electron is missing, and so is any charge that needs one."}, "notes": ["Each charge's spin was chosen at a k-point that splits degenerate levels, and in PBEsol unless another came close there, so a higher one may be the true one. Only the nearest neighbours are listed, so longer bonds may be left out.", "The remaining notes are on the crystal's structure and ground state.", "The gap in r²SCAN is typically 20 to 30% too narrow, by our tests."], "caution": "Some of these results are doubtful; see the notes after them.", "values": {"host_band_gap_eV": 4.21, "stable_charges": null, "transition_levels": [{"charges": "+1/-1", "above_valence_band_eV": null, "below_conduction_band_eV": null}, {"charges": "-1/-2", "above_valence_band_eV": null, "below_conduction_band_eV": null}]}, "structure": {"cell": {"a": 3.655, "c": 18.892}, "sites": [["Ca", "2a", 0, 0, 0], ["Ca", "4e", 0, 0, 0.1829], ["Al", "4e", 0, 0, 0.3975], ["O", "4e", 0, 0, 0.3031], ["O", "8g", 0, 0.5, 0.0832]], "relaxed_in": "r²SCAN", "starting_structure": "a calculated one from the Open Quantum Materials Database"}, "ground_state": {"method": "r²SCAN", "program": "our DFT code", "energy_above_hull_meV_per_atom": 42, "magnetic_order": "none"}, "notes_on_the_results": {"notes": ["Charges from +1 to −3 were calculated, in a supercell of 99 atoms whose images lie 11.0 Å apart. There, at one mean-value k-point, away from Γ, VASP relaxed 19 defect structures with PBEsol, and then, with r²SCAN, the best at each charge that the defect held. A relaxation stops, often at its first step in the second functional, once it is predicted to gain under 4 meV more in the first or 8 meV in the second, and that gain is counted. One that runs out of steps may have up to 50 meV left. The size correction (after Kumagai and Oba) uses a static permittivity of 12.1 to 17.3 by axis. Of two sites it is on the one that is lowest at a charge of +1, by 0.33 eV in PBEsol. Its other charges were started only there, and on another site its levels may differ.", "VASP then ran HSE06 on four of the defect's structures and on the perfect cell, with the atoms held. Those are the states that were stable in r²SCAN or might become so, and the hybrid hasn't tested any other charge. The valence-band top is the perfect cell's highest level, moved by r²SCAN's step from its k-point to the true top, and the gap of 4.2 eV is HSE06's by our DFT code.", "As the Fermi level rises through the gap, the defect's charge seems to go from +1 to −1, then −2. (+1/−1) isn't settled: at a charge of 0, the search for a trapped electron found only one that has at most a quarter of its orbital on any one atom, and whose depth this method can't give. Such a carrier can still be a small polaron that one atom shares with its neighbours. By r²SCAN or r²SCAN+rVV10, with the self-interaction taken out, most that we examined had over two thirds of their orbital on seven atoms. Whatever that state's energy, the charges +1 and −1 cross 3.80 eV above the valence-band top and 0.40 eV below the conduction-band bottom, so the donor level is at least that deep. The charge of −1 may not be stable at all, since the state at a charge of 0 may lie lower. (−1/−2) isn't settled, and came out 3.99 eV above the valence-band top and 0.22 eV below the conduction-band bottom.", "Counting from the valence-band top, the study from r²SCAN's energies, in the same gap, has (+1/−1) unsettled at 3.74 eV; (−1/−2) at 3.99 eV. Not all of that study's levels are settled.", "At a charge of +1, it has 8 O at 2.34 Å, where Ca had 8 O at 2.41 Å. At a charge of −1, with two unpaired electrons, it has 8 O at 2.38 Å, where Ca had 8 O at 2.41 Å. At a charge of −2, with one unpaired electron, it has 8 O at 2.38 to 2.48 Å, where Ca had 8 O at 2.41 Å.", "The 4f electrons of Ho are held in the core, so any band edge, level or trapping that they would bring is left out. That near the conduction-band bottom, and at so high a charge, (−1/−2) may not lie in the gap at all, given the error of the correction for the cell's size.", "In r²SCAN another spin lay about as low at a charge of −1. The hybrid wasn't run with that spin, so such a charge may be more stable than it seems here.", "HSE06 often makes so wide a gap too narrow, by a few tenths of an eV or, in the widest, by over 2 eV, so levels may lie further from one edge or both than is given, and one just inside the true gap may be missed."]}, "run_times": {"this_property": ["Our DFT code, r²SCAN single point (11 atoms, 100 k-points): 6 s on 4 vCPUs (Intel Xeon Platinum 8488C).", "Our DFT code, HSE06 single point with band energies (11 atoms, 49 k-points, bands at 1 k-point): 10 s on 16 vCPUs (AMD EPYC).", "Our DFT code, r²SCAN single point with band energies (11 atoms, 144 k-points, bands at 4 k-points): 5 s on 4 vCPUs (Intel Xeon 6975P-C).", "Our DFT code, r²SCAN DFPT Γ-point phonons, permittivity and Born charges with their ground state (11 atoms, 100 k-points, further k-points of its own for the field's response): 15 s on 16 vCPUs (AMD EPYC).", "pydefect, finite-size charge corrections, 30 runs: 1 to 4 s each on 4 vCPUs, summing to 68 s.", "Its runs, timed or not, include those on the perfect crystal, and the semilocal search for the defect's structures."]}}